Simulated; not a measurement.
{"formula": "TiCo6Ge6", "space_group": "P6/mmm", "property": "orbital make-up of the electronic states", "method": {"name": "r²SCAN, with Löwdin's projections of the states", "program": "our DFT code", "known_error": "In our tests on 61 crystals, our DFT code and VASP agreed within 0.05 eV on a centre and 1 point on a share nine times in ten, but another choice of orbitals often changes a share by 10 to 60% of itself, and typically moves a centre by 0.1 eV, or by 0.3 for an early metal's d and 0.7 for a metal's p."}, "notes": ["Our DFT code projects the states on free atoms' orbitals, made orthogonal by Löwdin's method, and our own script averages over energy, so counts and shares are approximate.", "A shell's centre is the mean energy of the middle 80% of its filled states, over all its element's atoms, and its marks are the means around their 10% and 90% points. Its count includes its share of the bonds, so a formally empty shell has one too.", "Energies are from the Fermi level, and states are counted down to −12 eV, or −17 for Ti 3d, Ge 4s and Ge 4p. A shell may have gaps between its marks, so its centre is a mean and needn't be a level. Weight in a distant band can pull a mark far out, and the centre too.", "Densities of states are of both spins, and are converged to about 5%, except beside narrow peaks and in dips. Those at the Fermi level are averaged over about 0.1 eV, so beside a steep edge they take in its tail.", "The rest of the states lies in shells that aren't named, such as most elements' outer s, or in no orbital, as between the atoms. Most metals' empty p shells aren't projected on, so their neighbours' counts and shares take in part of that weight.", "The remaining notes are on the crystal's structure and ground state.", "r²SCAN puts the magnetic metals Cr, Fe and Co too low in energy beside many of their compounds, so one that has been made can seem unstable, most of all where that element is among its competing phases.", "r²SCAN can give a metal moments that are too large, or that the real one lacks, and can choose the wrong order."], "caution": "The crystal's structure or ground state is in some doubt; see the notes after the results.", "values": {"filled_shells": {"Ti 3d": {"electrons_per_atom": 3.0, "centre_eV": -2.22, "lower_mark_eV": -6.2, "upper_mark_eV": -0.4}, "Co 3d": {"electrons_per_atom": 8.0, "centre_eV": -1.92, "lower_mark_eV": -4.2, "upper_mark_eV": -0.6}, "Ge 4s": {"electrons_per_atom": 1.4, "centre_eV": -9.42, "lower_mark_eV": -12.2, "upper_mark_eV": -4.5}, "Ge 4p": {"electrons_per_atom": 2.9, "centre_eV": -4.4, "lower_mark_eV": -8.8, "upper_mark_eV": -1.8}}, "states_at_the_fermi_level_per_eV_per_atom": 0.4, "mean_states_per_eV_per_atom_in_ranges_from_the_fermi_level": {"−1.5 to 0 eV": 1.23, "−0.3 to 0 eV": 0.44, "0 to 0.3 eV": 0.53, "0 to 1.5 eV": 0.55}, "shares_at_the_fermi_level_percent": {"Co 3d": 60, "Ti 3d": 21, "Ge 4p": 15, "Ge 4s": 2, "the rest": 3}, "states_at_the_fermi_level_per_eV_per_atom_of_its_element": {"Ti 3d": 1.07, "Co 3d": 0.52, "Ge 4s": 0.014, "Ge 4p": 0.13}}, "structure": {"cell": {"a": 4.973, "c": 7.639}, "sites": [["Ti", "1a", 0, 0, 0], ["Co", "6i", 0.5, 0, 0.2489], ["Ge", "2c", "1/3", "2/3", 0], ["Ge", "2d", "1/3", "2/3", 0.5], ["Ge", "2e", 0, 0, 0.335]], "relaxed_in": "r²SCAN", "starting_structure": "a calculated one from the Materials Project"}, "ground_state": {"method": "r²SCAN", "program": "our DFT code", "energy_above_hull_meV_per_atom": 76, "magnetic_order": "antiferromagnetic", "kind_of_order_is_decided_in_this_method": false}, "notes_on_the_results": {"notes": ["Within 1.5 eV of the Fermi level the density of states, per eV and atom and averaged over about 0.1 eV, is highest (2.44) at −0.75 eV. It stays above half of that from −1.08 to −0.48 eV. Within 1.5 eV of the Fermi level it is lowest (0.20) at +1.20 eV.", "The remaining notes are on the crystal's structure and ground state.", "The magnetic order is undecided, since the lowest states are too close to rank with confidence."]}, "run_times": {"this_property": ["Our DFT code, r²SCAN single point with density of states (26 atoms, 192 k-points, 1,125-point k-mesh for the density of states, spin-polarised): 65 s on 16 vCPUs (AMD EPYC)."]}}